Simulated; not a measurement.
{"formula": "RbZnPuF6", "space_group": "Imma", "property": "relaxed structure and formation energy", "method": {"name": "r²SCAN", "program": "dft", "known_error": "On compounds of Pa to Cm in our tests, with or without rVV10, it missed over 50 measured formation enthalpies by 0.07 to 0.08 eV per atom and 147 volumes by 2.2% on average."}, "notes": ["A learned potential took the relaxation's first steps, and DFT finished it. No distortion of lower symmetry was looked for, except any that an order of spins or orbitals brings, so the crystal may be unstable against one.", "The values with spin–orbit coupling rest on a further run, with no atom moved and the spins started along c. All the others leave it out. With Pa to Cm we haven't tested the coupling's effect on the formation energy against measurement, and it can differ much between functionals and between programs.", "The hull is built from a list of measured and predicted phases of these elements, in the same method. Most of those were relaxed by a learned potential and then loosely by DFT, which in a few left the potential's cell as it was.", "In our tests the cohesive energies of Th to Cm missed by up to 1 eV per atom.", "The density takes Pu's mass number as 244.", "A label such as F1 counts that element's sites, in the structure's order.", "The formation energy is relative to bcc Rb, hcp Zn, distorted δ-Pu (not its usual form, antiferromagnetic in r²SCAN, unlike the real metal) and F₂ molecules.", "Our list of phases has no other structure of this formula, so none was compared.", "A partly filled 5f shell has several states in r²SCAN, and a calculation can end in one that is up to 0.1 eV per atom above the lowest, with another gap and another ranking of the magnetic orders.", "The moments on plutonium are the spins alone, without the orbital moment, which opposes the spin and is usually as large or larger. The real moments on plutonium, and their order, may be quite different, or they may vanish. With five 5f electrons plutonium's real moment is about 1 μB at most, and with six it is zero, so a larger spin here doesn't mean a larger real moment.", "Plutonium has no stable isotope, so this crystal is radioactive.", "With spin–orbit coupling a gap in r²SCAN is usually too narrow, so it needn't be nearer the real one than the gap without.", "r²SCAN can choose the wrong magnetic order, or give one to a crystal that really has none."], "caution": "Some of these results are doubtful; see the notes after them.", "values": {"formation_energy_eV_per_atom": -3.346, "energy_above_hull_meV_per_atom": 83, "cohesive_energy_eV_per_atom": 4.54, "band_gap_eV": 1.3, "gap_is_direct": true, "least_direct_gap_eV": 1.3, "density_g_per_cm3": 5.77, "volume_Å3_per_atom": 16.28, "magnetic_order": "ferromagnetic", "kind_of_order_is_decided_in_this_method": false, "net_moment_μB_per_formula_unit": 5.0, "formation_energy_with_spin_orbit_eV_per_atom": -3.33, "band_gap_with_spin_orbit_eV": 1.13, "dimensions_of_bonding": 3, "is_polar": false, "nearest_neighbours_Å": {"Zn–F": 2.01, "Pu–F": 2.31, "Rb–F": 2.97}, "neighbours": {"Rb": "9 F (4 at 2.97, 4 at 2.99 and 1 at 3.03 Å)", "Zn": "6 F (4 at 2.01 and 2 at 2.05 Å) [ZnF₆ octahedron, angles 77 to 103°]", "Pu": "8 F (2 at 2.31, 4 at 2.39 and 2 at 2.55 Å)", "F1": "2 Zn at 2.05 Å (127° apart) and 2 Pu at 2.55 Å", "F2": "2 Pu at 2.31 Å (115° apart) and 1 Rb at 3.03 Å", "F3": "1 Zn at 2.01 Å, 1 Pu at 2.39 Å and 2 Rb at 2.97 and 2.99 Å"}, "shortest_distances_of_other_pairs_Å": {"Zn–Zn": 3.68, "Zn–Pu": 3.7, "Rb–Zn": 3.86, "Pu–Pu": 3.9}, "lowest_mixture_of_other_formulas": [{"formula": "RbZnF3", "space_group": "Pm-3m", "share_of_atoms": 0.556, "formation_energy_eV_per_atom": -2.817, "structure_is_by_analogy": true}, {"formula": "PuF3", "space_group": "P-3c1", "share_of_atoms": 0.444, "formation_energy_eV_per_atom": -4.194, "structure_is_by_analogy": true}], "energy_above_that_mixture_meV_per_atom": 83}, "structure": {"cell": {"a": 7.351, "b": 7.795, "c": 10.231}, "sites": [["Rb", "4e", 0, 0.25, 0.5822], ["Zn", "4c", 0.25, 0.25, 0.25], ["Pu", "4a", 0, 0, 0], ["F", "4e", 0, 0.25, 0.1603], ["F", "4e", 0, 0.25, 0.8787], ["F", "16j", 0.2257, 0.0637, 0.3843]], "relaxed_in": "r²SCAN", "before_relaxation": {"source": "a calculated one from the Alexandria database", "space_group": "Imma", "cell": {"a": 7.488, "b": 7.848, "c": 10.435}, "sites": [["Rb", "4e", 0, 0.25, 0.5854], ["Zn", "4c", 0.25, 0.25, 0.25], ["Pu", "4a", 0, 0, 0], ["F", "4e", 0, 0.25, 0.1622], ["F", "4e", 0, 0.25, 0.8823], ["F", "16j", 0.2304, 0.0609, 0.3847]]}}, "notes_on_the_results": {"notes": ["Through its 6 F, Zn shares edges with 4 Pu, and corners with 2 Zn (Zn–F–Zn 127°). Through its 8 F, Pu shares edges with 4 Zn and 2 Pu. That count leaves out Rb.", "The magnetic order is undecided, since the lowest states are too close to rank with confidence.", "The band gap is direct, at a point near k = (0, 0.31, 0). Both edges of the gap belong to the majority spin. The valence bands are as high at Γ, to within 0.01 eV. r²SCAN puts the filled 5f levels of plutonium too high and the empty ones too low, so the real gap may be much wider than r²SCAN's, as it was by 1.5 to 2 eV in our tests of three dioxides. Here k is in the reciprocal axes of the conventional cell."]}, "run_times": {"relaxation_and_ground_state": ["The learned potential PET-OMat, first guess at the structure, which DFT may not use (18 atoms): 6 s on 4 vCPUs (AMD EPYC).", "r²SCAN single point, 6 runs (18 atoms, spin-polarised): from 34 s (3×3×3 k-mesh, light settings) to 73 s (4×4×4 k-mesh, light settings) on 4 vCPUs (Intel Xeon), summing to 5.4 min.", "r²SCAN single point, 9 runs (spin-polarised): from 19 s (18 atoms, 5×5×5 k-mesh) to 60 s (18 atoms, 144 k-points) on 16 vCPUs, summing to 5.7 min.", "r²SCAN relaxation (18 atoms, 3×3×3 k-mesh, spin-polarised, 7 steps): 27 s on 16 vCPUs (AMD EPYC).", "r²SCAN single point with band energies, 2 runs (18 atoms, 144 k-points, spin-polarised): 57 s (bands at 15 k-points) and 75 s (bands at 54 k-points) on 16 vCPUs (Intel Xeon).", "r²SCAN single point with band energies (18 atoms, 3×3×3 k-mesh, bands at 13 k-points, spin-polarised): 45 s on 4 vCPUs (Intel Xeon).", "r²SCAN+SOC single point with band energies, 2 runs (18 atoms, 3×3×3 k-mesh): 2.4 min (bands at 13 k-points) and 2.4 min (with a search for the band edges over many further k-points) on 16 vCPUs.", "Together these used 3.9 vCPU-hours."]}}